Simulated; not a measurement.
{"formula": "SrTiO3", "space_group": "Imma", "property": "point defect", "of": {"defect": "Li on Sr's site"}, "method": {"name": "DD-RSH-CAM supercell at one k-point, with the atoms held where r²SCAN left them after a search in PBEsol, and corrected for its size", "program": "VASP 6.6.1, with our DFT code for the band gap and the permittivities, and pydefect 0.10.1 for the correction", "known_error": "Four deep acceptors' levels were 0.4 to 1.2 eV deeper than measured."}, "notes": ["Charges from +1 to −1 were calculated, in a supercell of 60 atoms whose images lie 9.6 Å apart. There, at one mean-value k-point, away from Γ, VASP relaxed nine defect structures with PBEsol, and then, with r²SCAN, the best at each charge that the defect held. A relaxation stops, often at its first step in the second functional, once it is predicted to gain under 4 meV more in the first or 8 meV in the second, and that gain is counted. One that runs out of steps may have up to 50 meV left. The size correction (after Kumagai and Oba) uses a static permittivity taken as over 200. In our DFT code's perturbation theory with r²SCAN a polar vibration is imaginary, at 91i cm⁻¹, so the crystal has no static permittivity of its own, and that vibration is taken as real and very soft.", "VASP then ran DD-RSH-CAM on three of the defect's structures and on the perfect cell, with the atoms held. Those are the states that were stable in r²SCAN or might become so, and the hybrid hasn't tested any other charge. The valence-band top is the perfect cell's highest level, moved by r²SCAN's step from its k-point to the true top, and the gap of 4.3 eV is DD-RSH-CAM's by our DFT code. DD-RSH-CAM's share of exact exchange falls from 100% at short range to 18% at long range, which is the inverse of the crystal's electronic permittivity, and is half way between at 0.3 Å. Where a band edge is made of d levels whose shell isn't full, DD-RSH-CAM's gap can be far too wide: by 1 to 3 eV in the monoxides from MnO to NiO (Liu et al., 2020, J. Phys.: Condens. Matter 32, 015502). In our tests it is 0.7 eV too wide in TiO₂, whose shell is empty, and in LiCoO₂, whose cobalt has no moment, it is 6.5 eV where HSE06 gives 4.2.", "This Li has no valence electron left to give once the defect's charge is −1, so at +1 the further holes are on the host's atoms. Only the nearest neighbours are listed, so longer bonds may be left out.", "The remaining notes are on the crystal's structure and ground state.", "The gap in r²SCAN is typically 20 to 30% too narrow, by our tests."], "caution": "Some of these results are doubtful; see the notes after them.", "structure": {"cell": {"a": 5.522, "b": 7.805, "c": 5.53}, "sites": [["Sr", "4e", 0, 0.25, 0.5003], ["Ti", "4a", 0, 0, 0], ["O", "4e", 0, 0.25, 0.0228], ["O", "8g", 0.25, 0.5115, 0.25]], "relaxed_in": "r²SCAN", "starting_structure": "a calculated one from the Open Quantum Materials Database"}, "values": {"host_band_gap_eV": 4.31, "stable_charges": [1, -1], "transition_levels": [{"charges": "+1/-1", "above_valence_band_eV": 1.14, "below_conduction_band_eV": 3.17}]}, "ground_state": {"method": "r²SCAN", "program": "our DFT code", "energy_above_hull_meV_per_atom": 0, "magnetic_order": "none"}, "notes_on_the_results": {"notes": ["By its imaginary polar vibration the perfect crystal would distort at 0 K, and these numbers are for the undistorted form.", "As the Fermi level rises through the gap, the defect's charge goes from +1 to −1. (+1/−1) lies 1.14 eV above the valence-band top and 3.17 eV below the conduction-band bottom. It takes more than one electron at once (negative U), and there the charge 0 lies 0.28 eV higher.", "Counting from the valence-band top, the study from r²SCAN's energies, in HSE06's gap of 3.4 eV, has (+1/−1) at 0.50 eV. That puts (+1/−1) 2.88 eV below HSE06's conduction-band bottom.", "At a charge of −1, it has 6 O at 2.04 to 2.78 Å, where Sr had 12 O at 2.64 to 2.89 Å (of which 6 O are now 3.11 to 3.59 Å away), and lies 0.9 Å off the site. At a charge of +1, it has 8 O at 1.94 to 3.07 Å, where Sr had 12 O at 2.64 to 2.89 Å (of which 4 O are now 2.98 to 3.63 Å away), and lies 0.7 Å off the site, and one O atom has moved 1.3 Å off its site, and two O have formed a bond of 1.50 Å.", "At a charge of 0, DD-RSH-CAM leaves a force of 1.5 eV/Å, net of any in the perfect cell, on an atom of a localised state that misses being stable by 0.28 eV, so that state might gain up to some tenths of an eV by relaxing.", "The remaining notes are on the crystal's structure and ground state.", "The crystal's relaxation began in space group Pnma with 20 atoms in the primitive cell, and ended within 0.03 Å of the higher symmetry of space group Imma."]}, "run_times": {"this_property": ["Our DFT code, r²SCAN DFPT permittivity and Born charges with their ground state (10 atoms, 5×5×5 k-mesh, further k-points of its own for the field's response): 9 s on 16 vCPUs (AMD EPYC).", "Our DFT code, RPA@r²SCAN dielectric matrix at one q-point with its ground state (10 atoms, 4 k-points, 1,070 empty bands, 150 eV screening cutoff): 7 s on 16 vCPUs (AMD EPYC).", "Our DFT code, DD-RSH-CAM single point (10 atoms, 4×4×4 k-mesh): 22 s on 16 vCPUs (Intel Xeon).", "Our DFT code, DD-RSH-CAM's screened stand-in single point with band energies (10 atoms, 4×4×4 k-mesh, bands at 4 k-points): 49 s on 16 vCPUs (Intel Xeon).", "Our DFT code, r²SCAN single point, 2 runs (10 atoms): 5 s (4×4×4 k-mesh) and 11 s (300 k-points) on 4 vCPUs (Intel Xeon).", "Our DFT code, HSE06 single point with band energies (10 atoms, 4×4×4 k-mesh, bands at 4 k-points): 26 s on 16 vCPUs (Intel Xeon).", "Our DFT code, r²SCAN single point with band energies (10 atoms, 6×6×6 k-mesh, bands at 4 k-points): 8 s on 4 vCPUs (Intel Xeon).", "Our DFT code, r²SCAN DFPT Γ-point phonons, permittivity and Born charges with their ground state (10 atoms, 5×5×5 k-mesh, further k-points of its own for the field's response): 18 s on 16 vCPUs (AMD EPYC).", "pydefect, finite-size charge corrections, 19 runs: 2 to 4 s each on 4 vCPUs, summing to 46 s.", "Its runs, timed or not, include those on the perfect crystal, and the semilocal search for the defect's structures."]}}